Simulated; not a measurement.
{"formula": "NH4ZrF5·H2O", "space_group": "P2_1/c", "property": "band gap under pressure", "method": {"name": "r²SCAN+rVV10, from cells of slightly less and more volume with the shape and atoms relaxed, at 0 K", "program": "dft", "known_error": "In our tests of r²SCAN on nine mostly stiff crystals without moments, the gap's dE/d ln V was on average 1.0 eV from the measured one and its dE/dP 7 meV per GPa, though a soft crystal's error per GPa can be many times that."}, "notes": ["The remaining notes are on the crystal's structure and ground state.", "The gap in r²SCAN+rVV10 is typically 20 to 30% too narrow, by our tests."], "caution": "Some of these results are doubtful; see the notes after them.", "values": {"gap_slope_with_pressure_meV_per_GPa": null, "gap_slope_with_log_volume_eV": null, "least_direct_gap_slope_with_log_volume_eV": null, "hydrostatic_bulk_modulus_GPa": null}, "structure": {"cell": {"a": 6.703, "b": 7.45, "c": 11.175, "beta": 112.54}, "sites": [["N", "4e", 0.0875, 0.0681, 0.3588], ["H", "4e", 0.0441, 0.5924, 0.1177], ["H", "4e", 0.1362, 0.5644, 0.8725], ["H", "4e", 0.0402, 0.1005, 0.2627], ["H", "4e", 0.2095, 0.1516, 0.413], ["H", "4e", 0.4757, 0.5475, 0.1954], ["H", "4e", 0.5064, 0.6605, 0.8069], ["Zr", "4e", 0.2783, 0.5555, 0.5456], ["O", "4e", 0.4264, 0.553, 0.7637], ["F", "4e", 0.006, 0.5764, 0.5957], ["F", "4e", 0.1899, 0.7049, 0.3818], ["F", "4e", 0.2888, 0.6806, 0.1081], ["F", "4e", 0.2996, 0.2036, 0.1067], ["F", "4e", 0.3955, 0.1042, 0.9164]], "relaxed_in": "r²SCAN+rVV10", "starting_structure": "a measured one from the Crystallography Open Database"}, "ground_state": {"method": "r²SCAN+rVV10", "program": "dft", "energy_above_hull_meV_per_atom": 0, "band_gap_eV": 6.59, "magnetic_order": "none"}, "notes_on_the_results": {"notes": ["Under pressure the structure rearranges, with atoms moving by up to 0.29 Å, so the numbers that follow may be far off, and don't count as results. With 2% less and more volume (steps of 0.02 in ln V), and the shape and atoms relaxed, the pressure changes by +0.32 and −0.58 GPa, which is a bulk modulus of 22.6 GPa. Each 1% of volume changes a by −0.01%, b by 0.05% and c by 1.12%, and the angles too. The r²SCAN+rVV10 gap changes by +2 meV when squeezed and by +15 meV when stretched. Those make no single slope. The squeezed side alone gives a dE/d ln V of −0.08 eV and the stretched side 0.75, and neither counts as a result. The least direct gap changes by +1 meV when squeezed and by +14 meV when stretched. Those make no single slope. The squeezed side alone gives a dE/d ln V of −0.04 eV and the stretched side 0.72, and neither counts as a result."]}, "run_times": {"this_property": ["r²SCAN+rVV10 relaxation in a fixed cell, 9 runs (56 atoms, 80 k-points): from 30 s (1 step) to 3.5 min (7 steps) on 16 vCPUs (Intel Xeon), summing to 14 min.", "r²SCAN+rVV10 single point with band energies, 3 runs (56 atoms, 24 k-points): from 24 s to 28 s (both of those: bands at 29 k-points) on 16 vCPUs (Intel Xeon), summing to 77 s.", "Together these used 4.2 vCPU-hours."]}}